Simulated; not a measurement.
{"material": "amorphous SiO₂/largely crystalline HfO₂ with an oxide layer of 50% Al and 50% Dy", "family": "dipole layers between amorphous silica and largely crystalline hafnia", "design": {"dopant": "Al", "codopant": "Dy", "share": 50}, "added_cations_1e14_per_cm2": {"Al": 3.63, "Dy": 3.63}, "method": "Learned potentials made this structure. NEP89 quenched the two films, and PET-MAD relaxed them, and then, with every mass set to 25 u, melted the middle of the stack at 5000 K, held it at 3200 K for 4.5 ps, cooled it to 1400 K in 9 ps and then to 100 K, and relaxed it. r²SCAN in our DFT code at 500 eV (PAW, Γ point, dipole correction) then relaxed it for up to 12 steps, towards 0.12 eV/Å. Atoms tagged 0 stayed where the potentials put them, and those tagged 2 moved as one body. The undoped stacks' and crystalline oxides' values were calculated beforehand in our DFT code, with the same PAW files. A threshold shift is the vacuum step of a blank, which is the same stack with a layer of HfO₂, less this stack's. The learned potential is poor for open 4f shells, so it melted Y in place of Dy, and only the DFT relaxation tells the two apart. There Dy is trivalent, with its 4f electrons held in the core, so their levels are left out of the gap.", "check_against_measurements": "This method missed its check: for six elements, differences between mean shifts were 0.32 V off, where 0.25 was allowed and predicting no change gives 0.44. That supports a large change's direction, and not its size. The other quantities are unchecked. Measured with Al alone, in other stacks: +40 mV for each 10¹⁴/cm² (Suarez-Segovia et al., IEEE Electron Device Letters), and +0.12 V for 0.56 nm of its oxide (Zheng et al., IEEE Transactions on Electron Devices, 2022). Measured with Dy alone, in other stacks: about −0.25 V from a 1 nm cap, of which an unknown share reached the interface (Van Elshocht et al., Journal of Vacuum Science and Technology B 27, 209, 2009).", "limits": "There is no silicon channel, gate metal or fixed charge, and the layer was put at the interface by hand. The potentials have no explicit long-range electrostatics. PET-MAD's energies favour large dipoles more than r²SCAN's do, so it probably exaggerates differences between layers. The slab's free faces can set its gap. The melt's height is fixed by an assumed volume for each oxide, which the added thickness mostly repeats.", "note": "This is one small glass. Its step scatters from glass to glass by 0.6 to 1.2 V, depending on the layer, so only the mean of many is a prediction. A state's shares are as our DFT code divides it among the atoms, and another division would give other shares.", "caution": "Some of these results are doubtful; see the notes after them.", "zero_of_the_shifts": "The blank only adds HfO₂ to HfO₂, which should shift nothing, yet its vacuum step lies 0.26 ± 0.05 V from that of the stack with no layer, for an unknown cause. So the zero of these shifts is unsure by about that much, and those from the blank were mostly more negative than the measured ones. This layer's mean shift is negative from the blank and positive from the stack with no layer, so the calculation doesn't show which way it moves a threshold.", "threshold_shift_of_all_cells_V": {"mean": -0.203, "standard_error": 0.077, "cells": 127, "mean_from_the_stack_with_no_layer": 0.067}, "r2SCAN": {"vacuum_step_hafnia_less_silica_eV": -0.793, "slab_gap_eV": 3.9, "highest_filled_state_shares": {"O": 0.95, "Si": 0.0, "Hf": 0.01, "Dy": 0.02, "Al": 0.01}, "lowest_empty_state_shares": {"O": 0.39, "Si": 0.0, "Hf": 0.61, "Dy": 0.0, "Al": 0.0}, "threshold_shift_V": -0.756, "largest_force_left_eV_per_angstrom": 0.109, "dopants": {"Al": {"effective_coordination_number": 4.17, "oxygen_bond_angstrom": 1.792, "share_of_its_oxygens_on_Si": 0.38, "share_of_its_oxygens_on_Hf": 0.62}, "Dy": {"effective_coordination_number": 5.03, "oxygen_bond_angstrom": 2.254, "share_of_its_oxygens_on_Si": 0.47, "share_of_its_oxygens_on_Hf": 0.53}}, "Si_O_Si_bridges": 41, "oxygens_on_one_Si": 13, "O_O_bonds": 0}, "structure_from_the_learned_potentials": {"cell_angstrom": [10.5, 10.5, 29.0], "elements": "O O Si O O O O O O O Si O O O Si Si O O Si Si O O Si Si O O Si O Si Si O Si Si Si Si Si O Si Si O Si O Si O O O O O Si O O O O O O Si O O O O O O O Si O O Si O O O O O Hf O O Hf O O O O O Hf Hf Hf O Hf O O O O Hf O O O Hf O O Hf Hf O O O O O O O Hf O O O Hf Hf Hf O O O O O O O O Hf O O O Hf Hf Hf O Hf O Hf O O Hf O O O O Hf Hf Hf O O O O Dy O O O O Al Al O Dy Dy Al Dy O O O Al O O", "tags": "01011101001011010000100101111100011100000000010100001111011111011111100021121221221111222221221111221121121221112112212122112112122221121122122111111111111111111111", "positions_angstrom": [[8.918, 8.432, 8.479], [1.284, 0.126, 14.912], [9.775, 1.052, 7.245], [8.006, 10.292, 10.202], [6.918, 8.028, 10.267], [3.286, 0.308, 12.128], [4.837, 8.443, 8.077], [9.374, 1.6, 15.975], [6.283, 1.078, 8.693], [0.777, 1.049, 6.658], [4.83, 10.314, 12.369], [5.702, 6.305, 5.648], [1.091, 10.17, 10.39], [4.788, 6.695, 10.114], [7.134, 6.383, 6.521], [9.874, 2.595, 12.578], [3.78, 4.45, 5.393], [2.109, 9.531, 5.533], [1.842, 8.138, 6.374], [5.511, 2.351, 8.047], [7.591, 0.029, 14.883], [2.535, 3.349, 7.347], [4.111, 5.93, 6.044], [8.202, 3.814, 10.585], [6.579, 3.515, 7.824], [8.638, 1.998, 13.439], [0.508, 1.114, 10.053], [3.73, 4.294, 12.277], [8.105, 1.538, 14.93], [8.369, 8.721, 9.982], [4.159, 5.885, 7.668], [8.142, 3.76, 7.546], [2.794, 3.078, 8.916], [0.768, 3.666, 15.05], [2.804, 4.987, 11.243], [7.087, 5.499, 12.775], [8.94, 2.442, 6.946], [2.239, 0.499, 6.231], [9.228, 8.556, 6.888], [8.087, 7.658, 6.119], [5.133, 6.892, 8.511], [8.111, 5.044, 6.521], [3.501, 2.99, 6.083], [4.367, 2.756, 9.116], [4.866, 2.257, 6.573], [10.394, 1.554, 11.469], [2.849, 6.98, 5.725], [6.09, 6.75, 12.502], [3.508, 9.333, 8.406], [3.264, 0.193, 7.512], [6.653, 6.576, 8.063], [2.259, 8.384, 7.943], [1.738, 8.799, 12.448], [1.764, 6.067, 11.621], [5.086, 10.279, 13.979], [2.367, 9.743, 11.269], [0.204, 7.961, 6.431], [2.58, 4.447, 9.769], [7.556, 2.347, 10.612], [4.902, 8.775, 11.889], [5.819, 0.666, 11.42], [2.581, 8.542, 15.449], [8.663, 4.085, 9.057], [6.893, 0.935, 10.23], [3.393, 9.428, 10.006], [9.471, 3.876, 11.626], [5.699, 7.569, 11.197], [1.741, 2.049, 9.553], [0.581, 3.026, 13.544], [9.102, 10.183, 6.636], [2.8, 1.732, 5.3], [9.939, 0.973, 8.865], [10.429, 8.062, 23.273], [5.157, 5.181, 17.455], [8.732, 5.395, 19.959], [6.928, 2.815, 23.276], [1.5, 2.514, 19.741], [1.682, 4.108, 23.647], [3.429, 1.339, 21.886], [0.339, 0.067, 17.71], [10.427, 9.314, 21.69], [3.429, 2.813, 23.273], [5.236, 7.225, 16.722], [10.431, 3.572, 19.712], [6.681, 7.29, 18.374], [8.683, 3.446, 17.001], [8.679, 1.669, 23.7], [3.429, 6.59, 21.888], [6.93, 6.589, 21.887], [8.677, 9.358, 23.648], [8.679, 5.477, 22.175], [10.489, 7.034, 16.812], [10.43, 6.592, 21.884], [1.678, 1.667, 23.698], [3.336, 9.009, 19.417], [6.902, 0.026, 18.324], [3.874, 7.381, 18.327], [0.018, 9.702, 19.402], [3.429, 8.063, 23.275], [5.178, 1.667, 23.699], [1.521, 5.369, 20.015], [9.815, 4.332, 15.455], [10.428, 1.341, 21.887], [3.426, 0.184, 18.151], [5.105, 9.265, 16.376], [5.179, 6.917, 23.7], [6.9, 5.376, 18.961], [6.928, 9.313, 21.691], [10.428, 4.064, 21.693], [2.065, 5.78, 17.566], [7.156, 8.942, 19.483], [0.107, 6.536, 18.716], [6.93, 8.062, 23.274], [10.289, 4.537, 18.041], [8.927, 2.488, 18.915], [5.175, 4.108, 23.648], [8.675, 4.109, 23.65], [5.192, 1.365, 20.137], [6.929, 1.34, 21.888], [5.221, 9.065, 19.918], [8.681, 6.917, 23.7], [5.179, 0.227, 22.175], [7.86, 5.269, 17.099], [1.877, 0.005, 20.125], [3.428, 4.063, 21.69], [3.255, 1.66, 19.561], [7.102, 1.55, 19.482], [1.678, 0.228, 22.172], [5.186, 5.479, 20.058], [5.178, 5.478, 22.175], [5.178, 9.357, 23.648], [8.677, 0.228, 22.175], [6.928, 4.062, 21.692], [6.6, 3.208, 18.314], [3.388, 5.352, 18.988], [1.677, 9.358, 23.646], [1.29, 2.541, 16.096], [8.621, 0.084, 20.119], [3.429, 9.312, 21.69], [10.429, 2.813, 23.276], [1.888, 6.665, 15.815], [1.678, 5.478, 22.175], [1.678, 6.917, 23.7], [9.215, 8.126, 19.16], [6.866, 7.73, 15.415], [3.771, 3.345, 18.557], [8.795, 6.521, 15.471], [7.212, 4.898, 11.234], [0.353, 7.559, 14.342], [9.416, 8.185, 11.039], [1.865, 4.857, 14.814], [0.466, 0.962, 16.222], [6.312, 9.41, 15.08], [6.35, 4.605, 13.864], [4.29, 4.362, 14.417], [10.427, 6.905, 12.289], [1.412, 9.022, 14.209], [3.567, 0.211, 15.877], [7.258, 2.668, 15.722], [8.543, 6.07, 13.281], [1.367, 8.112, 19.253], [5.087, 3.385, 17.315], [4.408, 2.615, 15.901], [3.989, 6.322, 15.422]]}, "structure_after_r2SCAN": {"cell_angstrom": [10.5, 10.5, 29.0], "elements": "O O Si O O O O O O O Si O O O Si Si O O Si Si O O Si Si O O Si O Si Si O Si Si Si Si Si O Si Si O Si O Si O O O O O Si O O O O O O Si O O O O O O O Si O O Si O O O O O Hf O O Hf O O O O O Hf Hf Hf O Hf O O O O Hf O O O Hf O O Hf Hf O O O O O O O Hf O O O Hf Hf Hf O O O O O O O O Hf O O O Hf Hf Hf O Hf O Hf O O Hf O O O O Hf Hf Hf O O O O Dy O O O O Al Al O Dy Dy Al Dy O O O Al O O", "tags": "01011101001011010000100101111100011100000000010100001111011111011111100021121221221111222221221111221121121221112112212122112112122221121122122111111111111111111111", "positions_angstrom": [[8.918, 8.432, 8.479], [1.479, 0.162, 14.674], [9.775, 1.052, 7.245], [8.035, 10.295, 10.184], [7.003, 7.997, 10.27], [3.386, 0.3, 12.137], [4.837, 8.443, 8.077], [9.657, 1.673, 15.893], [6.283, 1.078, 8.693], [0.777, 1.049, 6.658], [4.935, 10.288, 12.318], [5.702, 6.305, 5.648], [1.205, 10.2, 10.309], [4.853, 6.667, 10.126], [7.134, 6.383, 6.521], [10.047, 2.645, 12.51], [3.78, 4.45, 5.393], [2.109, 9.531, 5.533], [1.842, 8.138, 6.374], [5.511, 2.351, 8.047], [7.804, 0.182, 14.81], [2.535, 3.349, 7.347], [4.111, 5.93, 6.044], [8.282, 3.805, 10.588], [6.579, 3.515, 7.824], [8.821, 2.219, 13.471], [0.522, 1.109, 10.038], [4.072, 4.302, 12.116], [8.32, 1.672, 14.933], [8.427, 8.734, 9.991], [4.159, 5.885, 7.668], [8.142, 3.76, 7.546], [2.794, 3.078, 8.916], [1.132, 3.72, 14.801], [3.072, 5.036, 11.179], [7.336, 5.565, 12.764], [8.94, 2.442, 6.946], [2.239, 0.499, 6.231], [9.228, 8.556, 6.888], [8.087, 7.658, 6.119], [5.133, 6.892, 8.511], [8.111, 5.044, 6.521], [3.501, 2.99, 6.083], [4.367, 2.756, 9.116], [4.866, 2.257, 6.573], [10.394, 1.466, 11.47], [2.849, 6.98, 5.725], [6.254, 6.763, 12.515], [3.508, 9.333, 8.406], [3.264, 0.193, 7.512], [6.653, 6.576, 8.063], [2.259, 8.384, 7.943], [1.834, 8.794, 12.322], [2.097, 6.146, 11.638], [5.34, 10.278, 13.882], [2.463, 9.79, 11.221], [0.204, 7.961, 6.431], [2.626, 4.46, 9.761], [7.615, 2.348, 10.619], [4.971, 8.746, 11.851], [5.857, 0.681, 11.362], [2.88, 8.602, 15.218], [8.663, 4.085, 9.057], [6.943, 0.952, 10.203], [3.493, 9.469, 9.989], [9.635, 3.869, 11.506], [5.795, 7.536, 11.204], [1.715, 2.093, 9.556], [0.875, 3.066, 13.316], [9.102, 10.183, 6.636], [2.8, 1.732, 5.3], [9.939, 0.973, 8.865], [11.115, 8.075, 23.026], [5.79, 5.136, 17.145], [9.408, 5.456, 19.73], [7.614, 2.827, 23.029], [2.273, 2.567, 19.463], [2.367, 4.12, 23.401], [4.114, 1.352, 21.639], [0.899, 0.123, 17.483], [11.113, 9.326, 21.443], [4.115, 2.825, 23.027], [5.768, 7.175, 16.518], [11.198, 3.587, 19.49], [7.29, 7.33, 18.148], [9.312, 3.545, 16.952], [9.365, 1.681, 23.453], [4.114, 6.602, 21.641], [7.616, 6.602, 21.641], [9.363, 9.37, 23.401], [9.365, 5.489, 21.928], [11.021, 7.041, 16.648], [11.116, 6.604, 21.637], [2.364, 1.679, 23.451], [3.99, 8.978, 19.19], [7.573, 0.11, 18.085], [4.499, 7.307, 18.16], [0.674, 9.727, 19.186], [4.115, 8.076, 23.028], [5.864, 1.679, 23.452], [2.184, 5.351, 19.771], [10.212, 4.404, 15.241], [11.114, 1.353, 21.64], [4.049, 0.153, 17.921], [5.443, 9.197, 16.202], [5.865, 6.929, 23.453], [7.537, 5.426, 18.804], [7.614, 9.325, 21.444], [11.114, 4.077, 21.446], [2.661, 5.792, 17.336], [7.801, 8.989, 19.207], [0.717, 6.569, 18.54], [7.616, 8.074, 23.028], [10.918, 4.551, 17.814], [9.665, 2.505, 18.77], [5.86, 4.12, 23.401], [9.361, 4.122, 23.403], [5.893, 1.347, 19.918], [7.615, 1.352, 21.641], [5.878, 9.102, 19.659], [9.367, 6.929, 23.453], [5.864, 0.239, 21.928], [8.456, 5.336, 16.959], [2.532, 0.019, 19.882], [4.114, 4.076, 21.443], [3.997, 1.65, 19.278], [7.802, 1.599, 19.3], [2.363, 0.24, 21.926], [5.79, 5.476, 19.812], [5.864, 5.49, 21.928], [5.864, 9.37, 23.401], [9.363, 0.241, 21.928], [7.614, 4.074, 21.445], [7.331, 3.308, 18.231], [4.056, 5.225, 18.667], [2.363, 9.37, 23.399], [1.602, 2.588, 15.857], [9.298, 0.112, 19.879], [4.115, 9.324, 21.444], [11.115, 2.826, 23.029], [2.357, 6.675, 15.617], [2.364, 5.49, 21.928], [2.363, 6.929, 23.453], [9.846, 8.164, 18.956], [7.334, 7.815, 15.22], [4.577, 3.253, 18.224], [9.261, 6.599, 15.321], [7.34, 4.912, 11.246], [0.585, 7.576, 14.195], [9.534, 8.26, 11.006], [2.254, 4.879, 14.587], [0.781, 1.018, 16.006], [6.64, 9.443, 14.937], [6.706, 4.662, 13.906], [4.611, 4.357, 14.274], [10.68, 6.96, 12.138], [1.612, 9.043, 14.084], [3.896, 0.18, 15.699], [7.513, 2.776, 15.826], [8.817, 6.139, 13.146], [1.995, 8.129, 19.009], [5.952, 3.303, 16.877], [4.854, 2.591, 15.625], [4.409, 6.378, 15.238]]}, "notes_on_the_results": {"known_limit": "Where our DFT code holds a lanthanide's 4f shell in the core, it uses pslibrary's PAW files with an added f projector. That projector was set by agreement with VASP, so a repeat in VASP isn't wholly independent. "}, "run_times": ["melt and quench of 2 cells with the learned potential PET-MAD, 64 runs (164 atoms): 2,225 to 6,183 s each on 4 vCPUs (AMD EPYC, Intel Xeon).", "r²SCAN relaxation in our DFT code, 128 runs (164 atoms): 113 to 864 s each on 16 vCPUs (AMD EPYC, Intel Xeon).", "HSE06 single point in our DFT code, 4 runs (164 atoms): 510 to 821 s each on 16 vCPUs (AMD EPYC, Intel Xeon)."]}